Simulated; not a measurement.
{"material": "amorphous SiO₂/largely crystalline HfO₂ with an oxide layer of 75% Lu and 25% Sc", "family": "dipole layers between amorphous silica and largely crystalline hafnia", "design": {"dopant": "Sc", "codopant": "Lu", "share": 75}, "added_cations_1e14_per_cm2": {"Lu": 5.44, "Sc": 1.81}, "method": "Learned potentials made this structure. NEP89 quenched the two films, and PET-MAD relaxed them, and then, with every mass set to 25 u, melted the middle of the stack at 5000 K, held it at 3200 K for 4.5 ps, cooled it to 1400 K in 9 ps and then to 100 K, and relaxed it. r²SCAN at 500 eV (PAW, Γ point, dipole correction) then relaxed it for up to 12 steps, towards 0.12 eV/Å. Atoms tagged 0 stayed where the potentials put them, and those tagged 2 moved as one body. The undoped stacks' and crystalline oxides' values were calculated beforehand in the DFT code, with the same PAW files. A threshold shift is the vacuum step of a blank, which is the same stack with a layer of HfO₂, less this stack's.", "check_against_measurements": "This method missed its check: for six elements, differences between mean shifts were 0.32 V off, where 0.25 was allowed and predicting no change gives 0.44. That supports a large change's direction, and not its size. The other quantities are unchecked. No measured shift was compared for Lu. Measured with Sc alone, in other stacks: −0.05 V for a whole film of its oxide, with fixed charge taken out (Adachi et al., ECS Transactions 11(4), 157, 2007).", "limits": "There is no silicon channel, gate metal or fixed charge, and the layer was put at the interface by hand. The potentials have no explicit long-range electrostatics. PET-MAD's energies favour large dipoles more than r²SCAN's do, so it probably exaggerates differences between layers. The slab's free faces can set its gap. The melt's height is fixed by an assumed volume for each oxide, which the added thickness mostly repeats.", "note": "This is one small glass. Its step scatters from glass to glass by 0.6 to 1.2 V, depending on the layer, so only the mean of many is a prediction. A state's shares are as the DFT code divides it among the atoms, and another division would give other shares.", "zero_of_the_shifts": "The blank only adds HfO₂ to HfO₂, which should shift nothing, yet its vacuum step lies 0.26 ± 0.05 V from that of the stack with no layer, for an unknown cause. So the zero of these shifts is unsure by about that much, and those from the blank were mostly more negative than the measured ones. This layer's mean shift is negative from the blank and positive from the stack with no layer, so the calculation doesn't show which way it moves a threshold.", "threshold_shift_of_all_cells_V": {"mean": -0.256, "standard_error": 0.078, "cells": 124, "mean_from_the_stack_with_no_layer": 0.012}, "r2SCAN": {"vacuum_step_hafnia_less_silica_eV": -2.493, "slab_gap_eV": 2.867, "highest_filled_state_shares": {"O": 0.93, "Si": 0.02, "Hf": 0.0, "Sc": 0.0, "Lu": 0.05}, "lowest_empty_state_shares": {"O": 0.39, "Si": 0.0, "Hf": 0.6, "Sc": 0.0, "Lu": 0.0}, "threshold_shift_V": 0.905, "largest_force_left_eV_per_angstrom": 0.094, "dopants": {"Lu": {"effective_coordination_number": 4.67, "oxygen_bond_angstrom": 2.166, "share_of_its_oxygens_on_Si": 0.6, "share_of_its_oxygens_on_Hf": 0.44}, "Sc": {"effective_coordination_number": 4.66, "oxygen_bond_angstrom": 2.073, "share_of_its_oxygens_on_Si": 0.11, "share_of_its_oxygens_on_Hf": 0.78}}, "Si_O_Si_bridges": 41, "oxygens_on_one_Si": 14, "O_O_bonds": 0}, "structure_from_the_learned_potentials": {"cell_angstrom": [10.5, 10.5, 29.0], "elements": "O Si O O Si O O O O O O O Si Si O O Si Si O O Si O O O O O O Si Si O Si Si O Si Si Si O Si O O O Si Si O O O O O Si Si O O Si Si O O O O O O Si O O O O Si O O O O Si O O O O Hf O O Hf O O O O O O O Hf O O O O O O Hf O O O O Hf O O O Hf Hf O O Hf Hf O O O O O O O O Hf O Hf O Hf Hf O Hf O Hf O Hf O Hf Hf O Hf O O Hf O Hf Hf O O Hf O Hf O Sc Lu Lu O O O Lu O O Sc O O O O O Lu Lu O Lu", "tags": "11101010001001110000010010011111101100010101111100010010000101001011001012222211221111222121212211221211112221111112122212222121211121212221121111111111111111111111", "positions_angstrom": [[2.637, 5.174, 10.482], [0.689, 8.96, 10.812], [7.088, 1.323, 12.232], [10.174, 3.996, 5.242], [5.53, 1.637, 11.743], [6.128, 1.006, 5.72], [5.569, 1.503, 10.135], [4.032, 7.667, 8.343], [0.287, 7.834, 7.558], [8.171, 8.088, 7.908], [4.656, 0.467, 12.413], [9.475, 1.37, 5.633], [5.433, 10.312, 6.614], [3.503, 4.103, 9.578], [0.141, 8.552, 12.389], [9.903, 8.572, 9.876], [9.619, 8.668, 8.308], [2.504, 10.096, 6.876], [2.319, 4.42, 5.62], [2.261, 8.677, 6.074], [0.765, 8.012, 6.014], [6.845, 7.077, 9.965], [1.303, 0.606, 6.503], [10.314, 9.224, 5.403], [8.135, 7.348, 12.18], [5.412, 8.695, 6.297], [7.575, 3.194, 5.544], [9.424, 4.836, 15.09], [4.387, 9.359, 12.106], [5.055, 4.456, 9.956], [6.611, 7.207, 11.586], [8.352, 0.918, 11.254], [10.256, 3.82, 9.724], [4.936, 7.294, 7.039], [5.903, 4.409, 11.338], [1.7, 5.161, 11.823], [6.409, 2.52, 7.846], [6.594, 1.3, 8.908], [6.242, 6.45, 7.486], [2.904, 2.645, 9.87], [8.523, 5.543, 8.466], [8.974, 8.642, 12.66], [10.264, 0.127, 6.287], [8.033, 1.084, 9.667], [0.276, 5.882, 11.612], [3.222, 8.912, 13.098], [7.453, 4.108, 11.114], [5.796, 8.488, 12.182], [9.132, 2.937, 5.95], [0.816, 5.0, 5.874], [6.099, 10.469, 8.097], [1.923, 8.049, 10.242], [6.217, 2.586, 6.221], [9.75, 4.507, 8.34], [2.328, 5.495, 13.27], [9.269, 3.171, 7.555], [0.504, 5.069, 7.472], [4.152, 6.164, 6.163], [0.719, 6.55, 5.31], [4.139, 9.268, 10.493], [3.755, 4.588, 6.393], [9.655, 3.748, 13.88], [2.544, 9.824, 8.468], [3.454, 4.271, 7.957], [0.989, 0.022, 10.837], [7.463, 6.754, 8.479], [5.166, 3.158, 12.156], [9.487, 1.905, 11.839], [3.888, 0.28, 6.473], [4.923, 3.544, 5.895], [3.184, 8.636, 9.378], [9.679, 10.195, 7.75], [1.692, 0.539, 18.723], [2.778, 2.459, 21.738], [0.052, 2.451, 21.933], [4.182, 7.7, 22.228], [2.81, 0.702, 23.689], [8.062, 0.703, 23.689], [10.43, 4.013, 17.615], [0.976, 7.802, 16.012], [0.046, 5.947, 21.937], [8.056, 4.202, 23.704], [8.878, 4.22, 19.948], [6.292, 2.772, 18.96], [5.462, 4.388, 16.421], [3.95, 7.718, 20.123], [9.429, 4.198, 22.228], [2.806, 4.199, 23.698], [0.372, 0.696, 23.748], [1.025, 3.375, 19.227], [2.77, 5.945, 21.741], [3.976, 6.098, 18.122], [8.02, 5.945, 21.743], [8.129, 6.13, 19.613], [8.029, 2.461, 21.742], [0.053, 9.446, 21.929], [9.289, 0.639, 20.188], [9.45, 7.662, 20.084], [1.52, 2.45, 23.32], [8.059, 7.698, 23.693], [1.611, 8.042, 19.081], [5.618, 7.705, 23.758], [4.993, 4.268, 18.37], [0.186, 0.836, 16.86], [3.865, 2.514, 17.999], [6.685, 7.931, 16.718], [4.182, 4.202, 22.228], [6.771, 2.453, 23.325], [5.299, 9.45, 21.936], [9.404, 2.23, 18.062], [3.416, 2.796, 14.656], [5.849, 5.864, 12.113], [0.401, 5.058, 15.745], [3.699, 4.256, 20.027], [6.945, 7.949, 19.606], [0.368, 7.699, 23.753], [5.154, 2.681, 15.394], [5.622, 0.702, 23.75], [9.434, 7.696, 22.225], [5.615, 4.202, 23.757], [8.379, 9.404, 19.58], [4.188, 0.704, 22.224], [2.807, 7.698, 23.695], [6.766, 5.951, 23.328], [5.303, 2.454, 21.935], [8.175, 2.265, 19.549], [5.296, 5.953, 21.942], [2.87, 9.531, 19.555], [2.777, 9.449, 21.74], [2.624, 6.154, 19.558], [0.211, 7.452, 17.691], [7.08, 0.325, 18.938], [1.519, 9.446, 23.32], [8.874, 0.705, 15.811], [8.029, 9.449, 21.741], [2.538, 2.32, 19.553], [0.365, 4.197, 23.754], [9.439, 0.698, 22.223], [6.769, 9.45, 23.322], [4.001, 0.759, 20.11], [4.39, 9.507, 18.22], [1.515, 5.946, 23.324], [9.401, 9.225, 17.717], [5.278, 0.904, 18.288], [9.039, 6.206, 17.783], [5.408, 7.691, 18.372], [1.476, 8.811, 14.247], [8.462, 1.935, 14.089], [6.744, 2.883, 14.356], [1.08, 5.697, 18.346], [8.568, 9.894, 11.713], [1.681, 3.789, 14.339], [0.85, 2.64, 16.423], [8.509, 6.085, 14.74], [8.096, 9.329, 16.017], [8.779, 8.977, 14.218], [6.499, 5.631, 18.563], [1.231, 3.516, 12.114], [1.071, 0.019, 15.365], [5.617, 1.003, 16.39], [7.189, 5.812, 16.356], [1.051, 2.098, 10.507], [8.647, 4.06, 16.324], [9.442, 4.289, 11.678]]}, "structure_after_r2SCAN": {"cell_angstrom": [10.5, 10.5, 29.0], "elements": "O Si O O Si O O O O O O O Si Si O O Si Si O O Si O O O O O O Si Si O Si Si O Si Si Si O Si O O O Si Si O O O O O Si Si O O Si Si O O O O O O Si O O O O Si O O O O Si O O O O Hf O O Hf O O O O O O O Hf O O O O O O Hf O O O O Hf O O O Hf Hf O O Hf Hf O O O O O O O O Hf O Hf O Hf Hf O Hf O Hf O Hf O Hf Hf O Hf O O Hf O Hf Hf O O Hf O Hf O Sc Lu Lu O O O Lu O O Sc O O O O O Lu Lu O Lu", "tags": "11101010001001110000010010011111101100010101111100010010000101001011001012222211221111222121212211221211112221111112122212222121211121212221121111111111111111111111", "positions_angstrom": [[2.717, 5.237, 10.4], [0.733, 8.978, 10.782], [7.156, 1.356, 12.207], [10.174, 3.996, 5.242], [5.594, 1.658, 11.727], [6.128, 1.006, 5.72], [5.582, 1.519, 10.133], [4.032, 7.667, 8.343], [0.287, 7.834, 7.558], [8.171, 8.088, 7.908], [4.747, 0.483, 12.415], [9.475, 1.37, 5.633], [5.433, 10.312, 6.614], [3.571, 4.118, 9.561], [0.19, 8.575, 12.353], [9.936, 8.59, 9.872], [9.619, 8.668, 8.308], [2.504, 10.096, 6.876], [2.319, 4.42, 5.62], [2.261, 8.677, 6.074], [0.765, 8.012, 6.014], [6.866, 7.104, 9.955], [1.303, 0.606, 6.503], [10.314, 9.224, 5.403], [8.189, 7.399, 12.152], [5.412, 8.695, 6.297], [7.575, 3.194, 5.544], [9.674, 4.958, 14.988], [4.478, 9.39, 12.056], [5.127, 4.447, 9.939], [6.667, 7.233, 11.563], [8.404, 0.952, 11.206], [10.287, 3.849, 9.721], [4.936, 7.294, 7.039], [5.995, 4.426, 11.304], [1.799, 5.239, 11.741], [6.409, 2.52, 7.846], [6.594, 1.3, 8.908], [6.242, 6.45, 7.486], [2.99, 2.664, 9.901], [8.523, 5.543, 8.466], [9.037, 8.687, 12.625], [10.264, 0.127, 6.287], [8.046, 1.09, 9.637], [0.374, 5.96, 11.549], [3.325, 8.926, 13.043], [7.536, 4.128, 11.066], [5.87, 8.516, 12.163], [9.132, 2.937, 5.95], [0.816, 5.0, 5.874], [6.099, 10.469, 8.097], [1.978, 8.065, 10.26], [6.217, 2.586, 6.221], [9.75, 4.507, 8.34], [2.478, 5.562, 13.162], [9.269, 3.171, 7.555], [0.504, 5.069, 7.472], [4.152, 6.164, 6.163], [0.719, 6.55, 5.31], [4.204, 9.304, 10.456], [3.755, 4.588, 6.393], [9.908, 3.791, 13.859], [2.544, 9.824, 8.468], [3.454, 4.271, 7.957], [1.044, 0.038, 10.834], [7.463, 6.754, 8.479], [5.271, 3.182, 12.166], [9.551, 1.954, 11.767], [3.888, 0.28, 6.473], [4.923, 3.544, 5.895], [3.218, 8.652, 9.37], [9.679, 10.195, 7.75], [1.974, 0.77, 18.509], [3.069, 2.722, 21.485], [0.344, 2.714, 21.68], [4.473, 7.964, 21.975], [3.102, 0.965, 23.436], [8.353, 0.966, 23.437], [10.729, 4.207, 17.476], [1.241, 8.014, 15.944], [0.337, 6.211, 21.684], [8.347, 4.465, 23.451], [9.144, 4.484, 19.642], [6.546, 3.01, 18.686], [5.702, 4.66, 16.16], [4.247, 7.967, 19.876], [9.72, 4.461, 21.976], [3.097, 4.463, 23.446], [0.663, 0.959, 23.495], [1.323, 3.617, 19.108], [3.061, 6.208, 21.488], [4.182, 6.331, 17.86], [8.311, 6.208, 21.49], [8.361, 6.41, 19.347], [8.32, 2.724, 21.49], [0.344, 9.709, 21.676], [9.519, 0.901, 19.957], [9.717, 7.936, 19.84], [1.811, 2.713, 23.068], [8.35, 7.962, 23.441], [1.896, 8.288, 18.926], [5.909, 7.968, 23.505], [5.242, 4.516, 18.094], [0.432, 1.024, 16.708], [4.138, 2.753, 17.726], [6.882, 8.189, 16.513], [4.473, 4.465, 21.975], [7.062, 2.717, 23.072], [5.59, 9.713, 21.684], [9.703, 2.428, 17.874], [3.661, 2.911, 14.48], [5.917, 5.881, 12.077], [0.652, 5.217, 15.62], [3.994, 4.505, 19.786], [7.19, 8.21, 19.374], [0.659, 7.962, 23.5], [5.446, 2.962, 15.108], [5.913, 0.965, 23.498], [9.725, 7.96, 21.972], [5.906, 4.465, 23.504], [8.616, 9.675, 19.355], [4.479, 0.967, 21.972], [3.098, 7.962, 23.443], [7.057, 6.214, 23.076], [5.594, 2.718, 21.682], [8.421, 2.531, 19.294], [5.587, 6.216, 21.689], [3.173, 9.781, 19.308], [3.068, 9.712, 21.487], [2.878, 6.4, 19.323], [0.423, 7.739, 17.597], [7.361, 0.556, 18.586], [1.81, 9.709, 23.068], [9.098, 0.949, 15.682], [8.32, 9.712, 21.488], [2.847, 2.558, 19.306], [0.656, 4.46, 23.502], [9.73, 0.961, 21.97], [7.06, 9.714, 23.07], [4.306, 1.009, 19.862], [4.658, 9.772, 17.946], [1.806, 6.209, 23.072], [9.689, 9.553, 17.538], [5.554, 1.159, 17.972], [9.181, 6.651, 17.535], [5.638, 7.92, 18.126], [1.57, 8.966, 14.132], [8.657, 2.045, 13.917], [7.091, 3.251, 14.164], [1.243, 5.954, 18.24], [8.634, 9.942, 11.685], [1.874, 3.843, 14.229], [1.189, 2.826, 16.338], [8.777, 6.168, 14.491], [8.244, 9.65, 15.927], [8.88, 9.084, 14.18], [6.716, 5.886, 18.343], [1.323, 3.596, 12.04], [1.243, 0.253, 15.152], [5.967, 1.273, 16.088], [7.433, 6.094, 16.102], [1.106, 2.132, 10.476], [8.897, 4.359, 16.316], [9.523, 4.397, 11.66]]}, "run_times": ["melt and quench of 2 cells with the learned potential PET-MAD, 64 runs (164 atoms): 2,024 to 5,140 s each on 4 vCPUs (AMD EPYC, Intel Xeon).", "r²SCAN relaxation, 128 runs (164 atoms): 130 to 1,020 s each on 16 vCPUs (AMD EPYC, Intel Xeon).", "HSE06 single point, 4 runs (164 atoms): 425 to 596 s each on 16 vCPUs (AMD EPYC)."]}